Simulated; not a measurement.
{"series": "H that takes the H off one passivated site (at H114, a dangling bond on Si, backed by two Si and one O) in a stack of HfO₂/SiO₂ on Si(001), by that H", "what_changes": "that H", "about": "These values are gathered from the members' own records, and the series may have further members that aren't given here. A pair of members is compared in the methods that have both. The methods disagree on it if two put it in opposite orders, each by more than any stated margin, and it's otherwise too close to tell if one is within that margin. Signs are counted likewise. A percentage is null where the mean size is within the margin. Agreement between methods doesn't show that they're right.", "quantities": [{"quantity": "the barrier from the start, in eV", "methods_and_checks": ["Plane-wave PAW DFT, with waves that fade out about a cutoff of 510 eV and end at 561, the one k-point (¼, ¼, ¼) and 0.01 eV of Gaussian smearing. A learned potential proposed each route, and r²SCAN and HSE06 each relaxed its ends and its elastic band, unless a member's note says otherwise. The other hybrids are single points on HSE06's path, and the other functionals on r²SCAN's. Each member has its own lowest route, so the partner atoms can differ, as well as what the series changes. A route has a start and an end. Each is this route's own local minimum, with the reactants or the products side by side, and their lowest form can lie well under it. A site alone was relaxed once from the clean stack's structure, with no search for lower forms. Against 10 measured activation energies of H₂'s reaction with dangling bonds and of the H's loss, with zero-point terms, HSE06 was 0.35 eV off on average (16% of their size). That missed our marks, but beat predicting no change between like cases. The others' mean misses were: HISS 0.36 eV (17%), r²SCAN 0.39 eV (18%). At the Si and Ge of a channel, its barriers counted from H₂ in the gas were on average 0.33 eV too low (21%), and its energies to free an H atom 0.48 eV too high (18%). Some of the measured barriers count from H₂ dissolved in the oxide, which could move that first error by 0.1 eV (6%) either way. Those are all in Si, SiGe, SiC or SiO₂, and no other material's, passivant's or step's energy was checked. For HfO₂/SiO₂ on Si(001), the HSE06 barrier for holes from Si into amorphous SiO₂, as a mean over its interfaces, is 0.61 eV (14%) under the median of 4 laboratories' measurements. For HfO₂/SiO₂ on Si(001), the HSE06 barrier for holes from amorphous HfO₂ into amorphous SiO₂, as a mean over its interfaces, is 0.54 eV (53%) under the median of 2 laboratories' measurements. For HfO₂/SiO₂ on Si(001), the HSE06 barrier for electrons from the valence edge of Si into amorphous SiO₂, as a mean over its interfaces, is 0.63 eV (15%) under the median of 2 laboratories' measurements. "], "members": [{"member": "H in a bond of the channel, with the charge +1", "note": "The step is Si–H + H in a bond of the channel → bare Si + H₂, in a cell of charge +1.", "HSE06": 1.23, "HISS": 1.4, "r²SCAN": 1.19}, {"member": "H in a bond of the channel, with the charge −1", "note": "The step is Si–H + H in a bond of the channel → bare Si + H₂, in a cell of charge −1. In r²SCAN H291 starts on Si1 alone, and not midway in a bond. HSE06 gave no path of its own. Its end relaxed to quite another structure. The hybrids' values are single points on r²SCAN's path. In r²SCAN another route's end, with the products placed otherwise, lies 0.24 eV under this one's, so the barrier from there is that much higher.", "HSE06": 1.52, "HISS": 1.78, "r²SCAN": 1.41}, {"member": "a proton on an anion", "note": "The step is Si–H + H on an anion → bare Si + H₂, in a cell of charge +1. In r²SCAN another route's start, with the reactants placed otherwise, lies 0.34 eV under this one's, so the barrier from there is that much higher.", "HSE06": 0.9, "HISS": 1.06, "r²SCAN": 0.75}], "agreement": {"margin": 0.05, "all methods": {"on_each_member's_sign": {"agree": 3, "disagree": 0}, "on_each_pair's_order": {"agree": 3, "disagree": 0}}, "HISS against HSE06": {"on_each_member's_sign": {"agree": 3, "disagree": 0}, "on_each_pair's_order": {"agree": 3, "disagree": 0}, "mean_difference": 0.197, "mean_absolute_difference_as_percent_of_the_mean_size": 16.2, "mean_absolute_difference_in_changes_between_members_as_percent_of_their_mean_size": 16.1}, "r²SCAN against HSE06": {"on_each_member's_sign": {"agree": 3, "disagree": 0}, "on_each_pair's_order": {"agree": 3, "disagree": 0}, "mean_difference": -0.1, "mean_absolute_difference_as_percent_of_the_mean_size": 8.2, "mean_absolute_difference_in_changes_between_members_as_percent_of_their_mean_size": 17.7}}}, {"quantity": "the reverse barrier, in eV", "methods_and_checks": ["Plane-wave PAW DFT, with waves that fade out about a cutoff of 510 eV and end at 561, the one k-point (¼, ¼, ¼) and 0.01 eV of Gaussian smearing. A learned potential proposed each route, and r²SCAN and HSE06 each relaxed its ends and its elastic band, unless a member's note says otherwise. The other hybrids are single points on HSE06's path, and the other functionals on r²SCAN's. Each member has its own lowest route, so the partner atoms can differ, as well as what the series changes. A route has a start and an end. Each is this route's own local minimum, with the reactants or the products side by side, and their lowest form can lie well under it. A site alone was relaxed once from the clean stack's structure, with no search for lower forms. Against 10 measured activation energies of H₂'s reaction with dangling bonds and of the H's loss, with zero-point terms, HSE06 was 0.35 eV off on average (16% of their size). That missed our marks, but beat predicting no change between like cases. The others' mean misses were: HISS 0.36 eV (17%), r²SCAN 0.39 eV (18%). At the Si and Ge of a channel, its barriers counted from H₂ in the gas were on average 0.33 eV too low (21%), and its energies to free an H atom 0.48 eV too high (18%). Some of the measured barriers count from H₂ dissolved in the oxide, which could move that first error by 0.1 eV (6%) either way. Those are all in Si, SiGe, SiC or SiO₂, and no other material's, passivant's or step's energy was checked. For HfO₂/SiO₂ on Si(001), the HSE06 barrier for holes from Si into amorphous SiO₂, as a mean over its interfaces, is 0.61 eV (14%) under the median of 4 laboratories' measurements. For HfO₂/SiO₂ on Si(001), the HSE06 barrier for holes from amorphous HfO₂ into amorphous SiO₂, as a mean over its interfaces, is 0.54 eV (53%) under the median of 2 laboratories' measurements. For HfO₂/SiO₂ on Si(001), the HSE06 barrier for electrons from the valence edge of Si into amorphous SiO₂, as a mean over its interfaces, is 0.63 eV (15%) under the median of 2 laboratories' measurements. "], "members": [{"member": "H in a bond of the channel, with the charge +1", "note": "The step is Si–H + H in a bond of the channel → bare Si + H₂, in a cell of charge +1.", "HSE06": 0.85, "HISS": 0.93, "r²SCAN": 0.87}, {"member": "H in a bond of the channel, with the charge −1", "note": "The step is Si–H + H in a bond of the channel → bare Si + H₂, in a cell of charge −1. In r²SCAN H291 starts on Si1 alone, and not midway in a bond. HSE06 gave no path of its own. Its end relaxed to quite another structure. The hybrids' values are single points on r²SCAN's path. In r²SCAN another route's end, with the products placed otherwise, lies 0.24 eV under this one's, so the barrier from there is that much higher.", "HSE06": 0.69, "HISS": 0.81, "r²SCAN": 0.61}, {"member": "a proton on an anion", "note": "The step is Si–H + H on an anion → bare Si + H₂, in a cell of charge +1. In r²SCAN another route's start, with the reactants placed otherwise, lies 0.34 eV under this one's, so the barrier from there is that much higher.", "HSE06": 0.58, "HISS": 0.68, "r²SCAN": 0.6}], "agreement": {"margin": 0.05, "all methods": {"on_each_member's_sign": {"agree": 3, "disagree": 0}, "on_each_pair's_order": {"agree": 2, "disagree": 0, "too_close_to_tell": 1}}, "HISS against HSE06": {"on_each_member's_sign": {"agree": 3, "disagree": 0}, "on_each_pair's_order": {"agree": 3, "disagree": 0}, "mean_difference": 0.1, "mean_absolute_difference_as_percent_of_the_mean_size": 14.2, "mean_absolute_difference_in_changes_between_members_as_percent_of_their_mean_size": 14.8}, "r²SCAN against HSE06": {"on_each_member's_sign": {"agree": 3, "disagree": 0}, "on_each_pair's_order": {"agree": 2, "disagree": 0, "too_close_to_tell": 1}, "mean_difference": -0.0133, "mean_absolute_difference_as_percent_of_the_mean_size": 5.7, "mean_absolute_difference_in_changes_between_members_as_percent_of_their_mean_size": 37.0}}}, {"quantity": "the reaction energy, in eV", "methods_and_checks": ["Plane-wave PAW DFT, with waves that fade out about a cutoff of 510 eV and end at 561, the one k-point (¼, ¼, ¼) and 0.01 eV of Gaussian smearing. A learned potential proposed each route, and r²SCAN and HSE06 each relaxed its ends and its elastic band, unless a member's note says otherwise. The other hybrids are single points on HSE06's path, and the other functionals on r²SCAN's. Each member has its own lowest route, so the partner atoms can differ, as well as what the series changes. A route has a start and an end. Each is this route's own local minimum, with the reactants or the products side by side, and their lowest form can lie well under it. A site alone was relaxed once from the clean stack's structure, with no search for lower forms. Against 10 measured activation energies of H₂'s reaction with dangling bonds and of the H's loss, with zero-point terms, HSE06 was 0.35 eV off on average (16% of their size). That missed our marks, but beat predicting no change between like cases. The others' mean misses were: HISS 0.36 eV (17%), r²SCAN 0.39 eV (18%). At the Si and Ge of a channel, its barriers counted from H₂ in the gas were on average 0.33 eV too low (21%), and its energies to free an H atom 0.48 eV too high (18%). Some of the measured barriers count from H₂ dissolved in the oxide, which could move that first error by 0.1 eV (6%) either way. Those are all in Si, SiGe, SiC or SiO₂, and no other material's, passivant's or step's energy was checked. For HfO₂/SiO₂ on Si(001), the HSE06 barrier for holes from Si into amorphous SiO₂, as a mean over its interfaces, is 0.61 eV (14%) under the median of 4 laboratories' measurements. For HfO₂/SiO₂ on Si(001), the HSE06 barrier for holes from amorphous HfO₂ into amorphous SiO₂, as a mean over its interfaces, is 0.54 eV (53%) under the median of 2 laboratories' measurements. For HfO₂/SiO₂ on Si(001), the HSE06 barrier for electrons from the valence edge of Si into amorphous SiO₂, as a mean over its interfaces, is 0.63 eV (15%) under the median of 2 laboratories' measurements. "], "members": [{"member": "H in a bond of the channel, with the charge +1", "note": "The step is Si–H + H in a bond of the channel → bare Si + H₂, in a cell of charge +1.", "HSE06": 0.38, "HISS": 0.47, "r²SCAN": 0.33}, {"member": "H in a bond of the channel, with the charge −1", "note": "The step is Si–H + H in a bond of the channel → bare Si + H₂, in a cell of charge −1. In r²SCAN H291 starts on Si1 alone, and not midway in a bond. HSE06 gave no path of its own. Its end relaxed to quite another structure. The hybrids' values are single points on r²SCAN's path. In r²SCAN another route's end, with the products placed otherwise, lies 0.24 eV under this one's, so the barrier from there is that much higher.", "HSE06": 0.83, "HISS": 0.97, "r²SCAN": 0.8}, {"member": "a proton on an anion", "note": "The step is Si–H + H on an anion → bare Si + H₂, in a cell of charge +1. In r²SCAN another route's start, with the reactants placed otherwise, lies 0.34 eV under this one's, so the barrier from there is that much higher.", "HSE06": 0.32, "HISS": 0.37, "r²SCAN": 0.15}], "agreement": {"margin": 0.05, "all methods": {"on_each_member's_sign": {"agree": 3, "disagree": 0}, "on_each_pair's_order": {"agree": 3, "disagree": 0}}, "HISS against HSE06": {"on_each_member's_sign": {"agree": 3, "disagree": 0}, "on_each_pair's_order": {"agree": 3, "disagree": 0}, "mean_difference": 0.0933, "mean_absolute_difference_as_percent_of_the_mean_size": 18.3, "mean_absolute_difference_in_changes_between_members_as_percent_of_their_mean_size": 17.6}, "r²SCAN against HSE06": {"on_each_member's_sign": {"agree": 3, "disagree": 0}, "on_each_pair's_order": {"agree": 3, "disagree": 0}, "mean_difference": -0.0833, "mean_absolute_difference_as_percent_of_the_mean_size": 16.3, "mean_absolute_difference_in_changes_between_members_as_percent_of_their_mean_size": 27.5}}}]}